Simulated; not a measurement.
{"formula": "V2(SO4)3", "space_group": "C2/c", "property": "magnetic ordering temperature, exchange couplings and magnons", "method": {"name": "r²SCAN+U (U = 1 eV on V) fit to collinear orders' energies, with a classical Monte Carlo", "program": "The DFT code and UppASD 6.0.2", "known_error": "On oxides and fluorides with a U it was mostly too low, and came within a quarter of the measured ordering temperature for 7 of 9 in our first test but only 1 of 11 in a second, where it gave 0.1 to 2 times the measured one, and it was far too high for a ferromagnetic iodide."}, "notes": ["The couplings are from the energies of collinear orders, with the relaxed crystal held. 19 runs were made, in cells of up to 68 atoms. The k-meshes have 12 to 24 points.", "The Curie–Weiss temperature is much rougher than an ordering temperature, and can have the wrong sign where couplings compete.", "A coupling's neighbours are the number of such pairs that an atom of its first site has, on average.", "With the same couplings, quantum spins S would have mean-field and Curie–Weiss temperatures (S + 1)/S times as large as these classical ones.", "With a U the couplings and magnons may still be too strong. Classical spins order too low, which can hide that in the temperature.", "The remaining notes are on the crystal's structure and ground state.", "In our tests on oxides, the gap in r²SCAN with a U missed measured ones by 0.5 eV on average, and was about as often too wide as too narrow.", "r²SCAN+U can choose the wrong magnetic order, or give one to a crystal that really has none."], "caution": "The crystal's structure or ground state is in some doubt; see the notes after the results.", "values": {"curie_temperature_K": 12, "mean_field_temperature_K": 17, "curie_weiss_temperature_K": 17, "model_keeps_the_order": true, "magnon_bandwidth_meV": 7.6, "spin_wave_stiffness_meV_Å2": 15, "exchange_stiffness_pJ_per_m": 0.12, "mean_spins_with_what_they_induce_μB": {"V": 2.0}, "chief_couplings": [{"pair": "V–V", "distance_Å": 3.28, "neighbours": 1, "J_meV": 0.22}, {"pair": "V–V", "distance_Å": 4.49, "neighbours": 1, "J_meV": 0.81}, {"pair": "V–V", "distance_Å": 4.95, "neighbours": 1, "J_meV": -0.02}, {"pair": "V–V", "distance_Å": 5.14, "neighbours": 1, "J_meV": 1.3}, {"pair": "V–V", "distance_Å": 5.61, "neighbours": 2, "J_meV": 0.31}, {"pair": "V–V", "distance_Å": 5.78, "neighbours": 2, "J_meV": 0.08}, {"pair": "V–V", "distance_Å": 5.95, "neighbours": 2, "J_meV": 0.17}, {"pair": "V–V", "distance_Å": 6.05, "neighbours": 1, "J_meV": 0.84}, {"pair": "V–V", "distance_Å": 6.1, "neighbours": 2, "J_meV": 0.06}]}, "structure": {"cell": {"a": 12.728, "b": 7.934, "c": 8.643, "beta": 113.5}, "sites": [["V", "8f", 0.127, 0.2421, 0.0194], ["S", "4e", 0, 0.4408, 0.25], ["S", "8f", 0.1438, 0.135, 0.6644], ["O", "8f", 0.0198, 0.125, 0.6181], ["O", "8f", 0.0681, 0.3335, 0.1861], ["O", "8f", 0.0789, 0.4527, 0.8866], ["O", "8f", 0.1858, 0.0367, 0.1485], ["O", "8f", 0.1787, 0.2616, 0.5795], ["O", "8f", 0.2, 0.1682, 0.8584]], "relaxed_in": "r²SCAN+U (U = 1 eV on V)", "starting_structure": "a calculated one from the Alexandria database"}, "ground_state": {"method": "r²SCAN+U", "program": "dft", "energy_above_hull_meV_per_atom": 59, "magnetic_order": "ferromagnetic"}, "notes_on_the_results": {"notes": ["They are fitted to E = −Σ J e·e over pairs of unit vectors, so a positive J favours parallel spins. There are 11 couplings, out to 7.5 Å, which take in those of longer bonds. Of the couplings, 2 are too small to tell from none, and taken as none. The fit misses the energies by 0.01 meV per spin, where those energies span 3.8 meV per spin.", "All of one atom's couplings add up to: V +4.41 meV.", "In the model this order is stable against every small turn, so no spiral, canting or other order lies lower.", "The magnons are from linear spin-wave theory without anisotropy. Their stiffness is the geometric mean of three principal values that run from 11 to 22 meV Å².", "The remaining notes are on the crystal's structure and ground state.", "The crystal lies 59 meV per atom above another structure of this formula, one from the Materials Project in space group P2_1/c."]}, "run_times": {"this_property": ["r²SCAN+U single point, 19 runs (spin-polarised): from 10 s (34 atoms, 24 k-points) to 80 s (68 atoms, 18 k-points) on 16 vCPUs (AMD EPYC), summing to 8.8 min.", "UppASD, classical Heisenberg Monte Carlo temperature scan with the model's ground state and spin waves (4 spins and 26 couplings per cell, supercells of some thousands of spins): 23 s on 16 vCPUs (AMD EPYC).", "Together these used 2.4 vCPU-hours."]}}